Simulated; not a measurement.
{"formula": "Ba2B2O5", "space_group": "P2_1/c", "property": "band gap", "method": {"name": "HSE06, without phonons or spin–orbit coupling, but for the values that name the coupling", "program": "dft", "known_error": "In our tests on crystals other than halides to which it gave 4 to 6 eV, HSE06 missed 14 measured band gaps by 0.4 eV on average, nearly always too narrow, and 28 edges of absorption by as much, either way."}, "notes": ["Coordinates of k are in the reciprocal axes of the conventional cell."], "values": {"band_gap_eV": 5.51, "gap_type": "indirect, but nearly direct", "valence_top_at": "zone-boundary point k = (0.5, 0, 0)", "conduction_bottom_at": "Γ", "least_direct_gap_eV": 5.53, "least_direct_gap_at": "Γ", "band_gap_with_spin_orbit_eV": 5.51}, "structure": {"cell": {"a": 10.67, "b": 4.251, "c": 13.24, "beta": 105.13}, "sites": [["Ba", "4e", 0.078, 0.224, 0.4101], ["Ba", "4e", 0.4011, 0.7456, 0.8616], ["B", "4e", 0.2035, 0.1775, 0.185], ["B", "4e", 0.3232, 0.6628, 0.5706], ["O", "4e", 0.0864, 0.216, 0.1154], ["O", "4e", 0.2235, 0.7201, 0.4854], ["O", "4e", 0.2328, 0.2287, 0.7868], ["O", "4e", 0.3086, 0.0178, 0.1578], ["O", "4e", 0.4474, 0.7447, 0.0778]], "relaxed_in": "r²SCAN", "starting_structure": "a calculated one from the Materials Project"}, "ground_state": {"method": "r²SCAN", "program": "dft", "energy_above_hull_meV_per_atom": 11, "band_gap_eV": 4.39, "magnetic_order": "none"}, "notes_on_the_results": {"notes": ["Spin–orbit coupling doesn't change the gap in r²SCAN on this structure, and so is taken not to change HSE06's.", "The remaining notes are on the crystal's structure and ground state.", "Another structure of this formula, one from the Materials Project in space group P2_1/c too but with its atoms arranged differently, lies 7 meV per atom below the crystal."]}, "run_times": {"this_property": ["HSE06 single point with band energies (36 atoms, 15 k-points, bands at 7 k-points): 32 s on 16 vCPUs (AMD EPYC).", "r²SCAN+SOC single point with band energies (36 atoms, 18 k-points, with a search for the band edges over many further k-points): 34 s on 16 vCPUs (AMD EPYC).", "Together these used 18 vCPU-minutes.", "Of these, the runs added for a study of the band edges with spin–orbit coupling (methods run: r²SCAN+SOC) used 9.1 vCPU-minutes.", "A calculation may also rest on runs that weren't added for it."]}}